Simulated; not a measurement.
{"formula": "InSbS3", "space_group": "Pnma", "property": "shifts of the vibrations at Γ with pressure", "method": {"name": "harmonic modes at Γ, from force constants by displacements in r²SCAN+rVV10, in cells with 2% less and more volume, with the shape and atoms relaxed", "program": "The DFT code, with our own scripts for the modes and their slopes", "known_error": "In our tests on 14 insulators without moments, half of 62 measured slopes, all under 10 cm⁻¹ per GPa, were met within 0.4, and nine in ten within 1.1."}, "notes": ["A Grüneisen parameter is −d ln ν/d ln V, and a slope is that times the frequency over the bulk modulus, both at zero pressure and 0 K.", "Under 50 cm⁻¹ neither a Grüneisen parameter nor a slope counts as a value, since a small error in the forces can change them much.", "In our tests, two codes' Grüneisen parameters differed by up to 0.15 for lines above 170 cm⁻¹, and mostly by up to 0.4 for those from 90 to 150, and none under 90 was compared. For a line near 90 cm⁻¹ that pressure softens fast, they were −5.9 and −4.4.", "Polar modes are taken at their transverse frequencies.", "The values leave out spin–orbit coupling.", "The remaining notes are on the crystal's structure and ground state.", "The gap in r²SCAN+rVV10 is typically 20 to 30% too narrow, by our tests."], "caution": "The crystal's structure or ground state is in some doubt; see the notes after the results.", "values": {"highest_mode_slope_cm-1_per_GPa": -2.1, "highest_mode_gruneisen_parameter": -0.22, "least_gruneisen_parameter_of_modes_from_50_cm-1": -0.74, "modes": [{"frequency_cm-1": 31, "symmetry": "B1u", "allowed_in": "infrared", "gruneisen_parameter": null, "slope_cm-1_per_GPa": null, "kinetic_energy_and_motion": "Sb 39%, In 34%, S 27%"}, {"frequency_cm-1": 36, "symmetry": "Au", "allowed_in": "neither Raman nor infrared", "gruneisen_parameter": null, "slope_cm-1_per_GPa": null, "kinetic_energy_and_motion": "Sb 44%, In 32%, S 25%"}, {"frequency_cm-1": 38, "symmetry": "B3u", "allowed_in": "infrared", "gruneisen_parameter": null, "slope_cm-1_per_GPa": null, "kinetic_energy_and_motion": "Sb 84%, S 15%"}, {"frequency_cm-1": 50, "symmetry": "B1u", "allowed_in": "infrared", "gruneisen_parameter": null, "slope_cm-1_per_GPa": null, "kinetic_energy_and_motion": "Sb 48%, In 32%, S 20%"}, {"frequency_cm-1": 53, "symmetry": "Ag", "allowed_in": "Raman", "gruneisen_parameter": 0.4, "slope_cm-1_per_GPa": 0.6, "kinetic_energy_and_motion": "Sb 57%, In 34%"}, {"frequency_cm-1": 56, "symmetry": "B1g", "allowed_in": "Raman", "gruneisen_parameter": 1.3, "slope_cm-1_per_GPa": 2.2, "kinetic_energy_and_motion": "Sb 84%"}, {"frequency_cm-1": 58, "symmetry": "B3g", "allowed_in": "Raman", "gruneisen_parameter": 1.6, "slope_cm-1_per_GPa": 2.8, "kinetic_energy_and_motion": "Sb 89%"}, {"frequency_cm-1": 58, "symmetry": "B2g", "allowed_in": "Raman", "gruneisen_parameter": -0.4, "slope_cm-1_per_GPa": -0.6, "kinetic_energy_and_motion": "In 59%, Sb 26%"}, {"frequency_cm-1": 68, "symmetry": "Au", "allowed_in": "neither Raman nor infrared", "gruneisen_parameter": 1.8, "slope_cm-1_per_GPa": 3.6, "kinetic_energy_and_motion": "In 48%, Sb 37%, S 15%"}, {"frequency_cm-1": 70, "symmetry": "Ag", "allowed_in": "Raman", "gruneisen_parameter": 0.6, "slope_cm-1_per_GPa": 1.3, "kinetic_energy_and_motion": "Sb 73%, S 18%"}, {"frequency_cm-1": 73, "symmetry": "B2g", "allowed_in": "Raman", "gruneisen_parameter": 2.7, "slope_cm-1_per_GPa": 5.9, "kinetic_energy_and_motion": "Sb 53%, S 26%, In 21%"}, {"frequency_cm-1": 74, "symmetry": "B2u", "allowed_in": "infrared", "gruneisen_parameter": 1.7, "slope_cm-1_per_GPa": 3.7, "kinetic_energy_and_motion": "Sb 45%, In 43%"}, {"frequency_cm-1": 74, "symmetry": "B3u", "allowed_in": "infrared", "gruneisen_parameter": 3.3, "slope_cm-1_per_GPa": 7.3, "kinetic_energy_and_motion": "In 74%, S 25%"}, {"frequency_cm-1": 78, "symmetry": "Ag", "allowed_in": "Raman", "gruneisen_parameter": 1.4, "slope_cm-1_per_GPa": 3.3, "kinetic_energy_and_motion": "In 56%, S 23%, Sb 20%"}, {"frequency_cm-1": 78, "symmetry": "B1g", "allowed_in": "Raman", "gruneisen_parameter": 0.2, "slope_cm-1_per_GPa": 0.5, "kinetic_energy_and_motion": "In 81%"}, {"frequency_cm-1": 79, "symmetry": "B3g", "allowed_in": "Raman", "gruneisen_parameter": 0.2, "slope_cm-1_per_GPa": 0.5, "kinetic_energy_and_motion": "In 85%"}, {"frequency_cm-1": 90, "symmetry": "B2g", "allowed_in": "Raman", "gruneisen_parameter": 1.5, "slope_cm-1_per_GPa": 4.1, "kinetic_energy_and_motion": "Sb 76%, S 18%"}, {"frequency_cm-1": 125, "symmetry": "B3u", "allowed_in": "infrared", "gruneisen_parameter": 0.4, "slope_cm-1_per_GPa": 1.6, "kinetic_energy_and_motion": "In 44%, Sb 39%, S 17%"}, {"frequency_cm-1": 127, "symmetry": "B1u", "allowed_in": "infrared", "gruneisen_parameter": 0.5, "slope_cm-1_per_GPa": 2.1, "kinetic_energy_and_motion": "In 45%, Sb 38%, S 17%"}, {"frequency_cm-1": 144, "symmetry": "Au", "allowed_in": "neither Raman nor infrared", "gruneisen_parameter": 2.2, "slope_cm-1_per_GPa": 9.6, "kinetic_energy_and_motion": "S 84%; stretches In–S"}, {"frequency_cm-1": 144, "symmetry": "B2u", "allowed_in": "infrared", "gruneisen_parameter": 2.4, "slope_cm-1_per_GPa": 10.2, "kinetic_energy_and_motion": "S 84%; stretches In–S"}, {"frequency_cm-1": 156, "symmetry": "B2g", "allowed_in": "Raman", "gruneisen_parameter": 0.3, "slope_cm-1_per_GPa": 1.3, "kinetic_energy_and_motion": "In 75%, S 17%"}, {"frequency_cm-1": 157, "symmetry": "Ag", "allowed_in": "Raman", "gruneisen_parameter": 0.6, "slope_cm-1_per_GPa": 2.7, "kinetic_energy_and_motion": "In 63%, S 19%, Sb 18%"}, {"frequency_cm-1": 178, "symmetry": "B1u", "allowed_in": "infrared", "gruneisen_parameter": 1.9, "slope_cm-1_per_GPa": 10.1, "kinetic_energy_and_motion": "S 82%; stretches In–S"}, {"frequency_cm-1": 186, "symmetry": "Ag", "allowed_in": "Raman", "gruneisen_parameter": 1.28, "slope_cm-1_per_GPa": 7.1, "kinetic_energy_and_motion": "S 93%; stretches In–S"}, {"frequency_cm-1": 190, "symmetry": "B1g", "allowed_in": "Raman", "gruneisen_parameter": 1.57, "slope_cm-1_per_GPa": 8.9, "kinetic_energy_and_motion": "S 100%; stretches In–S"}, {"frequency_cm-1": 190, "symmetry": "B3u", "allowed_in": "infrared", "gruneisen_parameter": 2.14, "slope_cm-1_per_GPa": 12.1, "kinetic_energy_and_motion": "S 88%; stretches In–S"}, {"frequency_cm-1": 192, "symmetry": "B3g", "allowed_in": "Raman", "gruneisen_parameter": 1.77, "slope_cm-1_per_GPa": 10.2, "kinetic_energy_and_motion": "S 99%; stretches In–S"}, {"frequency_cm-1": 205, "symmetry": "B2g", "allowed_in": "Raman", "gruneisen_parameter": 1.99, "slope_cm-1_per_GPa": 12.1, "kinetic_energy_and_motion": "S 89%; stretches In–S"}, {"frequency_cm-1": 212, "symmetry": "B2u", "allowed_in": "infrared", "gruneisen_parameter": 0.22, "slope_cm-1_per_GPa": 1.4, "kinetic_energy_and_motion": "S 85%; stretches In–S"}, {"frequency_cm-1": 214, "symmetry": "B3u", "allowed_in": "infrared", "gruneisen_parameter": -0.64, "slope_cm-1_per_GPa": -4.1, "kinetic_energy_and_motion": "S 85%; stretches In–S"}, {"frequency_cm-1": 223, "symmetry": "Au", "allowed_in": "neither Raman nor infrared", "gruneisen_parameter": 0.45, "slope_cm-1_per_GPa": 3.0, "kinetic_energy_and_motion": "S 84%, In 15%; stretches In–S"}, {"frequency_cm-1": 229, "symmetry": "B1g", "allowed_in": "Raman", "gruneisen_parameter": 0.57, "slope_cm-1_per_GPa": 3.9, "kinetic_energy_and_motion": "S 87%; stretches Sb–S"}, {"frequency_cm-1": 234, "symmetry": "B3g", "allowed_in": "Raman", "gruneisen_parameter": 0.54, "slope_cm-1_per_GPa": 3.8, "kinetic_energy_and_motion": "S 91%; stretches Sb–S"}, {"frequency_cm-1": 234, "symmetry": "Au", "allowed_in": "neither Raman nor infrared", "gruneisen_parameter": 0.7, "slope_cm-1_per_GPa": 4.9, "kinetic_energy_and_motion": "S 92%; stretches Sb–S"}, {"frequency_cm-1": 241, "symmetry": "Ag", "allowed_in": "Raman", "gruneisen_parameter": 0.9, "slope_cm-1_per_GPa": 6.4, "kinetic_energy_and_motion": "S 81%, In 18%; stretches In–S"}, {"frequency_cm-1": 241, "symmetry": "B2u", "allowed_in": "infrared", "gruneisen_parameter": 0.76, "slope_cm-1_per_GPa": 5.5, "kinetic_energy_and_motion": "S 91%; stretches Sb–S and In–S"}, {"frequency_cm-1": 242, "symmetry": "B2g", "allowed_in": "Raman", "gruneisen_parameter": 0.61, "slope_cm-1_per_GPa": 4.4, "kinetic_energy_and_motion": "S 83%, In 16%; stretches In–S"}, {"frequency_cm-1": 243, "symmetry": "B3u", "allowed_in": "infrared", "gruneisen_parameter": 0.28, "slope_cm-1_per_GPa": 2.0, "kinetic_energy_and_motion": "S 84%; stretches In–S"}, {"frequency_cm-1": 243, "symmetry": "B1u", "allowed_in": "infrared", "gruneisen_parameter": 0.33, "slope_cm-1_per_GPa": 2.4, "kinetic_energy_and_motion": "S 70%, In 28%; stretches In–S"}, {"frequency_cm-1": 246, "symmetry": "B3g", "allowed_in": "Raman", "gruneisen_parameter": 0.39, "slope_cm-1_per_GPa": 2.8, "kinetic_energy_and_motion": "S 87%; stretches In–S"}, {"frequency_cm-1": 250, "symmetry": "B1g", "allowed_in": "Raman", "gruneisen_parameter": 0.43, "slope_cm-1_per_GPa": 3.2, "kinetic_energy_and_motion": "S 90%; stretches In–S"}, {"frequency_cm-1": 259, "symmetry": "Ag", "allowed_in": "Raman", "gruneisen_parameter": -0.48, "slope_cm-1_per_GPa": -3.7, "kinetic_energy_and_motion": "S 83%; stretches Sb–S and In–S"}, {"frequency_cm-1": 262, "symmetry": "B1u", "allowed_in": "infrared", "gruneisen_parameter": 0.7, "slope_cm-1_per_GPa": 5.5, "kinetic_energy_and_motion": "S 97%; stretches In–S"}, {"frequency_cm-1": 267, "symmetry": "B1u", "allowed_in": "infrared", "gruneisen_parameter": -0.74, "slope_cm-1_per_GPa": -5.9, "kinetic_energy_and_motion": "S 87%; stretches Sb–S"}, {"frequency_cm-1": 277, "symmetry": "B2g", "allowed_in": "Raman", "gruneisen_parameter": 0.7, "slope_cm-1_per_GPa": 5.8, "kinetic_energy_and_motion": "S 92%; stretches In–S"}, {"frequency_cm-1": 283, "symmetry": "B3u", "allowed_in": "infrared", "gruneisen_parameter": 0.6, "slope_cm-1_per_GPa": 5.1, "kinetic_energy_and_motion": "S 98%; stretches In–S"}, {"frequency_cm-1": 285, "symmetry": "B1u", "allowed_in": "infrared", "gruneisen_parameter": 0.36, "slope_cm-1_per_GPa": 3.1, "kinetic_energy_and_motion": "S 90%; stretches In–S"}, {"frequency_cm-1": 288, "symmetry": "Ag", "allowed_in": "Raman", "gruneisen_parameter": 0.23, "slope_cm-1_per_GPa": 1.9, "kinetic_energy_and_motion": "S 94%"}, {"frequency_cm-1": 290, "symmetry": "B2g", "allowed_in": "Raman", "gruneisen_parameter": -0.74, "slope_cm-1_per_GPa": -6.4, "kinetic_energy_and_motion": "S 85%; stretches Sb–S"}, {"frequency_cm-1": 302, "symmetry": "Ag", "allowed_in": "Raman", "gruneisen_parameter": 0.31, "slope_cm-1_per_GPa": 2.8, "kinetic_energy_and_motion": "S 84%, Sb 16%; stretches Sb–S"}, {"frequency_cm-1": 303, "symmetry": "B2g", "allowed_in": "Raman", "gruneisen_parameter": 0.36, "slope_cm-1_per_GPa": 3.2, "kinetic_energy_and_motion": "S 86%; stretches Sb–S"}, {"frequency_cm-1": 307, "symmetry": "B3u", "allowed_in": "infrared", "gruneisen_parameter": 0.17, "slope_cm-1_per_GPa": 1.6, "kinetic_energy_and_motion": "S 79%, Sb 18%; stretches Sb–S"}, {"frequency_cm-1": 317, "symmetry": "Ag", "allowed_in": "Raman", "gruneisen_parameter": 0.67, "slope_cm-1_per_GPa": 6.3, "kinetic_energy_and_motion": "S 96%; stretches In–S"}, {"frequency_cm-1": 319, "symmetry": "B1u", "allowed_in": "infrared", "gruneisen_parameter": 0.06, "slope_cm-1_per_GPa": 0.6, "kinetic_energy_and_motion": "S 82%, Sb 17%; stretches Sb–S"}, {"frequency_cm-1": 323, "symmetry": "B2g", "allowed_in": "Raman", "gruneisen_parameter": 0.84, "slope_cm-1_per_GPa": 8.1, "kinetic_energy_and_motion": "S 90%; stretches In–S"}, {"frequency_cm-1": 323, "symmetry": "B3u", "allowed_in": "infrared", "gruneisen_parameter": -0.22, "slope_cm-1_per_GPa": -2.1, "kinetic_energy_and_motion": "S 80%; stretches Sb–S and In–S"}], "bulk_modulus_GPa": 33, "percent_change_of_axes_for_1_percent_of_volume": {"a": 0.3, "b": 0.14, "c": 0.56}}, "structure": {"cell": {"a": 9.325, "b": 3.824, "c": 13.277}, "sites": [["In", "4c", 0.1526, 0.25, 0.0438], ["Sb", "4c", 0.0268, 0.25, 0.6505], ["S", "4c", 0.001, 0.25, 0.8833], ["S", "4c", 0.1587, 0.25, 0.484], ["S", "4c", 0.3094, 0.25, 0.2082]], "relaxed_in": "r²SCAN+rVV10", "starting_structure": "a calculated one from the Materials Project"}, "ground_state": {"method": "r²SCAN+rVV10", "program": "dft", "energy_above_hull_meV_per_atom": 0, "magnetic_order": "none"}, "notes_on_the_results": {"notes": ["A separate calculation of its harmonic spectrum, by frozen waves, found no imaginary mode at its own wavevectors.", "The remaining notes are on the crystal's structure and ground state.", "Learned potentials relaxed some other structures of this formula and put them higher, and DFT didn't calculate them, so one may still be lower."]}, "run_times": {"this_property": ["r²SCAN+rVV10 relaxation in a fixed cell, 8 runs (20 atoms, 84 k-points): from 16 s (3 steps) to 30 s (6 steps) on 16 vCPUs (AMD EPYC), summing to 3.1 min.", "r²SCAN+rVV10 finite-difference Γ-point phonons with their ground state, 3 runs (20 atoms, 36 k-points): 93 s to 2.0 min each on 16 vCPUs (AMD EPYC), summing to 5.6 min.", "Together these used 2.3 vCPU-hours."]}}